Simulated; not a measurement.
{"formula": "AcPdSi3", "space_group": "I4mm", "property": "orbital make-up of the electronic states", "method": {"name": "r²SCAN, with Löwdin's projections of the states", "program": "our DFT code", "known_error": "In our tests on 61 crystals, our DFT code and VASP agreed within 0.05 eV on a centre and 1 point on a share nine times in ten, but another choice of orbitals often changes a share by 10 to 60% of itself, and typically moves a centre by 0.1 eV, or by 0.3 for an early metal's d and 0.7 for a metal's p."}, "notes": ["Our DFT code projects the states on free atoms' orbitals, made orthogonal by Löwdin's method, and our own script averages over energy, so counts and shares are approximate.", "A shell's centre is the mean energy of the middle 80% of its filled states, over all its element's atoms, and its marks are the means around their 10% and 90% points. Its count includes its share of the bonds, so a formally empty shell has one too.", "Energies are from the Fermi level, and states are counted down to −12 eV, or −17 for Ac 6d and Si 3p. A shell may have gaps between its marks, so its centre is a mean and needn't be a level. Weight in a distant band can pull a mark far out, and the centre too.", "Densities of states are of both spins, and are converged to about 5%, except beside narrow peaks and in dips. Those at the Fermi level are averaged over about 0.1 eV, so beside a steep edge they take in its tail.", "The rest of the states lies in shells that aren't named, such as most elements' outer s, or in no orbital, as between the atoms. Most metals' empty p shells aren't projected on, so their neighbours' counts and shares take in part of that weight.", "The d shell of Ac is wide enough to take in part of the neighbours' states, so its weight in the filled states and at the Fermi level can be too high.", "The f shell of Ac is empty in the free atom, so its count is mixed in from other states, and its weight in the filled states and at the Fermi level depends much on the projection.", "The values leave out spin–orbit coupling."], "structure": {"cell": {"a": 4.433, "c": 9.834}, "sites": [["Ac", "2a", 0, 0, 0], ["Pd", "2a", 0, 0, 0.3542], ["Si", "2a", 0, 0, 0.6121], ["Si", "4b", 0, 0.5, 0.2435]], "relaxed_in": "r²SCAN", "starting_structure": "a calculated one from the Alexandria database"}, "values": {"filled_shells": {"Ac 6d": {"electrons_per_atom": 2.3, "centre_eV": -3.84, "lower_mark_eV": -9.4, "upper_mark_eV": -0.9}, "Ac 5f": {"electrons_per_atom": 0.6, "centre_eV": -3.57, "lower_mark_eV": -8.4, "upper_mark_eV": -0.5}, "Pd 4d": {"electrons_per_atom": 9.2, "centre_eV": -4.29, "lower_mark_eV": -5.8, "upper_mark_eV": -2.6}, "Si 3p": {"electrons_per_atom": 2.7, "centre_eV": -3.85, "lower_mark_eV": -9.3, "upper_mark_eV": -1.0}}, "states_at_the_fermi_level_per_eV_per_atom": 0.23, "mean_states_per_eV_per_atom_in_ranges_from_the_fermi_level": {"−1.5 to 0 eV": 0.35, "−0.3 to 0 eV": 0.3, "0 to 0.3 eV": 0.2, "0 to 1.5 eV": 0.28}, "shares_at_the_fermi_level_percent": {"Si 3p": 50, "Ac 6d": 15, "Pd 4d": 10, "Ac 5f": 8, "the rest": 17}, "states_at_the_fermi_level_per_eV_per_atom_of_its_element": {"Ac 6d": 0.18, "Ac 5f": 0.09, "Pd 4d": 0.11, "Si 3p": 0.19}}, "ground_state": {"method": "r²SCAN", "program": "our DFT code", "energy_above_hull_meV_per_atom": 0, "magnetic_order": "none"}, "notes_on_the_results": {"notes": ["Within 1.5 eV of the Fermi level the density of states, per eV and atom and averaged over about 0.1 eV, is highest (0.55) at the upper end of that range. Within 1.5 eV of the Fermi level it is lowest (0.18) at +0.25 eV."]}, "run_times": {"this_property": ["Our DFT code, r²SCAN single point with density of states (5 atoms, 9×9×9 k-mesh, 16×16×16 k-mesh for the density of states): 76 s on 4 vCPUs (Intel Xeon)."]}}